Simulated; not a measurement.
{"formula": "PbTiO3", "space_group": "P4mm", "property": "a dopant's or impurity's charge states, levels and formation energy", "of": {"defect": "Ce on Pb's site"}, "series": ["Guests on Pb's site in PbTiO3 (P4mm)", "Ce on Pb's site in different crystals"], "results": {"r²SCAN": {"method": {"name": "r²SCAN supercell at one k-point, searched from several starting structures in PBEsol, corrected for its size, and set against HSE06's band edges, with the energies of the states that are stable or nearly so from a larger supercell of 115 atoms", "program": "VASP 6.6.1 for the supercells and the alignment of the band edges, and our DFT code for the host's permittivities, gap in HSE06 and competing phases, with our own scripts for the search, the relaxations and the size correction", "known_error": "Levels of a 4f shell weren't checked against measurement. In r²SCAN, Eu's lay 1.1 and 2.9 eV nearer the valence band, in two crystals, than an empirical model of spectra puts them. Formation energies were checked only for 8 interstitial 3d metals in Si, and were 0.43 eV (16%) from measured ones on average, and mostly too low.", "formation_energies": "They are VASP's, all lowered by 0.03 eV, which is our DFT code's difference from it on single points at a charge of +1, each with its own elements. That is because VASP's PAW files here are lighter."}, "values": {"host_band_gap_in_HSE06_eV": 3.06, "stable_charges": [2, 1, 0], "further_charges_may_be_stable": true, "transition_levels": [{"charges": "+2/+1", "above_valence_band_eV": 1.27, "below_conduction_band_eV": 1.79}, {"charges": "+1/0", "above_valence_band_eV": null, "below_conduction_band_eV": null}], "formation_energy_with_fermi_level_at_valence_band_top_eV": {"+2": -3.0, "+1": -1.73, "0": null}, "formation_energy_with_fermi_level_in_mid_gap_eV": -0.2, "growth_for_these_energies": {"favours_the_defect": "most", "chemical_potentials_from_elements_at_0_K_eV": {"Ce": -5.8, "Pb": 0.0}, "in_equilibrium_with": ["elemental Pb", "solid Ce₂Ti₄O₁₁ (structure by analogy)", "solid CeO₂ from the Materials Project"]}, "unpaired_electrons": {"+2": 0, "+1": 1}, "capture_of_a_carrier": {"charge_before": 2, "captures": "electron", "zero_phonon_line_eV": 1.79, "relaxation_energy_eV": 0.6, "mean_phonon_energy_meV": null, "huang_rhys_factor": null, "classical_barrier_to_nonradiative_capture_eV": 0.58, "emission_peak_if_radiative_eV": 1.18, "emission_width_at_300_K_eV": null}}, "bader_charges": {"method": "Bader's partition of r²SCAN's density in our DFT code, on VASP's structures and spins, in units of e. They are usually much smaller than formal charges.", "by_the_cell's_charge": {"+2": {"guest": 2.45, "atom_that_it_replaces": 1.43, "nearest_neighbours": [{"element": "O", "count": 8, "mean_charge": -1.21, "in_the_perfect_crystal": -1.22}]}, "+1": {"guest": 2.19, "atom_that_it_replaces": 1.43, "nearest_neighbours": [{"element": "O", "count": 8, "mean_charge": -1.24, "in_the_perfect_crystal": -1.22}]}}}, "second_code": {"method": "Our DFT code repeated the stable states in r²SCAN as single points on VASP's structures and spins, with its own PAW files and its own energies of the elements. It then searched each for a lower electronic state, with the spin free and the atoms held. The structures, the band edges, any change in a larger supercell and any hydrogen-like estimate are taken from the first calculation, so those aren't checked.", "levels_above_valence_band": {"(+2/+1)": {"VASP_eV": 1.27, "dft_eV": 1.24, "difference_as_percent_of_the_gap": -1.1}}, "formation_energy_from_the_elements_in_mid_gap": {"VASP_eV": -5.97, "dft_eV": -6.0, "difference_as_percent": -0.6}, "search_by_charge": {"+2": "It found no state more than 0.05 eV lower.", "+1": "It found no state more than 0.05 eV lower."}}, "g0w0": {"method": "Our DFT code ran G₀W₀ from r²SCAN, without spin–orbit coupling, on the host's own cell, with a k-mesh of 4×4×3, and on the defect's closed shells, with the supercell's 60 sites and one k-point. A closed shell's quasiparticle gives the level with the atoms held, and our own code corrects that for the cell's size, taking its charge as a point. VASP's energy of the relaxation that follows is added where an electron leaves, and subtracted where one arrives. A level that takes several electrons at once is the mean of its steps. These levels weren't converged in the cell's size or checked against measurements, and a d or f level can depend strongly on the functional from which G₀W₀ starts.", "host's_gap_eV": 3.33, "levels": {"(+2/+1)": {"r²SCAN's_level_as_percent_of_HSE06's_gap": 42, "doubt": "Our DFT code warned of this quasiparticle, or it mixes several of r²SCAN's orbitals.", "G₀W₀'s_level_above_its_valence_band_eV": 1.26, "as_percent_of_its_gap": 38, "steps": [{"from_charge": 2, "to_charge": 1, "G₀W₀'s_level_with_the_atoms_held_eV": 1.84, "r²SCAN's_relaxation_energy_eV": 0.6, "change_in_a_larger_supercell_eV": 0.02}]}}}}, "HSE06": {"method": {"name": "HSE06 supercell at one k-point, with the atoms relaxed from where r²SCAN left them after a search in PBEsol, and corrected for its size, with r²SCAN's changes of energy in a larger supercell of 115 atoms", "program": "Our DFT code, after the semilocal runs in VASP 6.6.1, with our own scripts for the search, the relaxations and the size correction", "known_error": "Levels of a 4f shell weren't checked against measurement. In r²SCAN, Eu's lay 1.1 and 2.9 eV nearer the valence band, in two crystals, than an empirical model of spectra puts them."}, "values": {"host_band_gap_eV": 3.12, "stable_charges": [2, 1, 0], "further_charges_may_be_stable": true, "transition_levels": [{"charges": "+2/+1", "above_valence_band_eV": 0.86, "below_conduction_band_eV": 2.26}, {"charges": "+1/0", "above_valence_band_eV": null, "below_conduction_band_eV": null}], "capture_of_a_carrier": {"charge_before": 2, "captures": "electron", "zero_phonon_line_eV": 2.26, "relaxation_energy_eV": 1.14, "mean_phonon_energy_meV": 65, "huang_rhys_factor": 17.6, "classical_barrier_to_nonradiative_capture_eV": 0.27, "emission_peak_if_radiative_eV": 1.12, "emission_width_at_300_K_eV": 0.69}}}, "DD-RSH-CAM": {"method": {"name": "DD-RSH-CAM supercell at one k-point, with the atoms relaxed from where r²SCAN left them after a search in PBEsol, and corrected for its size, with r²SCAN's changes of energy in a larger supercell of 115 atoms", "program": "Our DFT code, after the semilocal runs in VASP 6.6.1, with our own scripts for the search, the relaxations and the size correction", "known_error": "Levels of a 4f shell weren't checked against measurement. In r²SCAN, Eu's lay 1.1 and 2.9 eV nearer the valence band, in two crystals, than an empirical model of spectra puts them."}, "values": {"host_band_gap_eV": 3.86, "stable_charges": [2, 1, 0], "further_charges_may_be_stable": true, "transition_levels": [{"charges": "+2/+1", "above_valence_band_eV": 1.17, "below_conduction_band_eV": 2.69}, {"charges": "+1/0", "above_valence_band_eV": null, "below_conduction_band_eV": null}]}}}, "formation_energy_from_the_elements_in_mid_gap": {"about": "The guest comes from its element at 0 K, and any atom that it replaces returns to its own, so no compound limits their chemical potentials. The Fermi level is in the middle of HSE06's gap, and each method has its own lowest charge there. The elements have r²SCAN's structures and magnetic orders in each method, but for weak moments and moves worth under 0.05 eV, and any change that r²SCAN found in a larger supercell is added in each. Unless it's noted otherwise, the r²SCAN and rev-vdW-DF2 values are VASP's, shifted by our DFT code's difference from it on single points in r²SCAN. The HSE06 value comes from the same code and supercells as its levels, with no dispersion forces. The rev-vdW-DF2 value comes from single points in VASP on r²SCAN's structures and spins, at each charge within 0.5 eV of the lowest in r²SCAN. HSE06's and rev-vdW-DF2's formation energies haven't been checked against measurements.", "r²SCAN": {"program": "VASP, shifted towards our DFT code", "charge": 1, "energy_eV": -6.0}, "HSE06": {"no_value": "It isn't settled in this method."}, "rev-vdW-DF2": {"program": "VASP, shifted towards our DFT code", "charge": 1, "energy_eV": -5.29}, "agreement": {"on_the_sign": "they agree", "spread_eV": 0.71, "spread_as_percent_of_the_mean_size": 13}}, "explaining_quantities": {"about": "These are for the first supercell, and the charges that came out stable, except those whose energy is only an estimate. Each functional relaxes from the last one's structure, and stops once it's predicted to gain under 8 meV more (16 in r²SCAN, after its first step), so distances may be a few hundredths of an Å off its own minimum, or still the last one's. One k-point can split bonds that should be equal, by as much as 6% for a soft centre in a narrow gap, and so a splitting of that size doesn't show a real distortion. A guest's move off its site may be false too. Orbitals are Kohn–Sham ones at the supercell's one k-point, which misses the band edges, and count from that functional's own valence-band top with no correction for the cell's charge, so they aren't transition levels. The nearest atoms needn't all be bonded.", "host_band_edges_on_r²SCAN's_structure_with_the_mean_potentials_aligned": {"r²SCAN": {"valence_band_top_eV": 0.0, "conduction_band_bottom_eV": 2.14}, "HSE06": {"valence_band_top_eV": -0.37, "conduction_band_bottom_eV": 2.69}}, "host_static_permittivity_in_r²SCAN_principal_values": [16.8, 52.2, 52.2], "r²SCAN": {"moments_and_shares": "within VASP's atomic spheres", "nearest_atoms_of_the_replaced_atom_Å": {"O": [2.48, 2.49, 2.49, 2.49, 2.8, 2.8, 2.81, 2.81]}, "by_charge": {"+2": {"nearest_atoms_Å": {"O": [2.3, 2.31, 2.31, 2.31, 2.5, 2.53, 2.53, 2.53]}, "guest_off_its_site_Å": 0.18, "largest_move_of_a_host_atom_Å": 0.39, "the_cell's_moment_μB": 0, "highest_filled_orbital": {"eV": -0.63, "percent_on_the_guest": 0}, "lowest_empty_orbital": {"eV": 0.68, "percent_on_the_guest": 96}}, "+1": {"nearest_atoms_Å": {"O": [2.45, 2.45, 2.45, 2.45, 2.56, 2.57, 2.58, 2.59]}, "guest_off_its_site_Å": 0.03, "largest_move_of_a_host_atom_Å": 0.3, "the_cell's_moment_μB": 1, "moment_on_the_guest_μB": 0.9, "highest_filled_orbital": {"eV": 1.77, "percent_on_the_guest": 92}, "lowest_empty_orbital": {"eV": 2.1, "percent_on_the_guest": 0}}}}, "HSE06": {"moments_and_shares": "Hirshfeld's and Voronoi's, in our DFT code", "nearest_atoms_of_the_replaced_atom_Å": {"O": [2.46, 2.46, 2.46, 2.46, 2.82, 2.82, 2.82, 2.82]}, "by_charge": {"+2": {"nearest_atoms_Å": {"O": [2.25, 2.26, 2.26, 2.27, 2.5, 2.53, 2.53, 2.54]}, "guest_off_its_site_Å": 0.18, "largest_move_of_a_host_atom_Å": 0.42, "the_cell's_moment_μB": 0, "highest_filled_orbital": {"eV": -0.65, "percent_on_the_guest": 0}, "lowest_empty_orbital": {"eV": 2.02, "percent_on_the_guest": 92}}, "+1": {"nearest_atoms_Å": {"O": [2.44, 2.45, 2.45, 2.45, 2.57, 2.59, 2.59, 2.59]}, "guest_off_its_site_Å": 0.02, "largest_move_of_a_host_atom_Å": 0.28, "the_cell's_moment_μB": 1, "moment_on_the_guest_μB": 0.99, "highest_filled_orbital": {"eV": 0.66, "percent_on_the_guest": 96}, "lowest_empty_orbital": {"eV": 3.11, "percent_on_the_guest": 0}}}}, "DD-RSH-CAM": {"moments_and_shares": "Hirshfeld's and Voronoi's, in our DFT code", "nearest_atoms_of_the_replaced_atom_Å": {"O": [2.45, 2.45, 2.45, 2.45, 2.83, 2.83, 2.83, 2.83]}, "by_charge": {"+2": {"nearest_atoms_Å": {"O": [2.26, 2.28, 2.28, 2.28, 2.48, 2.52, 2.52, 2.52]}, "guest_off_its_site_Å": 0.15, "largest_move_of_a_host_atom_Å": 0.43, "the_cell's_moment_μB": 0, "highest_filled_orbital": {"eV": -0.64, "percent_on_the_guest": 0}, "lowest_empty_orbital": {"eV": 3.61, "percent_on_the_guest": 89}}, "+1": {"nearest_atoms_Å": {"O": [2.43, 2.44, 2.45, 2.46, 2.57, 2.59, 2.59, 2.59]}, "guest_off_its_site_Å": 0.03, "largest_move_of_a_host_atom_Å": 0.28, "the_cell's_moment_μB": 1, "moment_on_the_guest_μB": 1.0, "highest_filled_orbital": {"eV": -0.58, "percent_on_the_guest": 0}, "lowest_empty_orbital": {"eV": 3.85, "percent_on_the_guest": 0}}}}}, "structure": {"host": {"relaxed_in": "r²SCAN", "relaxed_by": "our DFT code", "cell": {"a": 3.842, "c": 4.483}, "sites": [["Pb", "1a", 0, 0, 0], ["Ti", "1b", 0.5, 0.5, 0.4515], ["O", "1b", 0.5, 0.5, 0.8398], ["O", "2c", 0.5, 0, 0.3487]], "starting_structure": "a measured one from the Crystallography Open Database"}, "defect_in_r²SCAN": {"supercell_vectors_Å": [[7.685, -3.842, 4.483], [3.842, 7.685, -4.483], [-3.842, 7.685, 4.483]], "the_16_nearest_atoms_from_the_guest_by_charge_Å": {"+2": [["O", -1.85, 0.01, 1.37], ["O", 1.85, -0.01, 1.38], ["O", 0.0, -1.85, 1.38], ["O", -0.01, 1.86, 1.37], ["O", -1.63, -1.65, -0.93], ["O", 1.67, -1.67, -0.91], ["O", 1.67, 1.67, -0.89], ["O", -1.65, 1.68, -0.92], ["Ti", 1.94, 1.95, 1.87], ["Ti", -1.94, -1.95, 1.9], ["Ti", 1.95, -1.94, 1.9], ["Ti", -1.94, 1.96, 1.89], ["O", 1.89, 0.01, -3.18], ["O", -1.89, 0.02, -3.22], ["O", 0.02, 1.92, -3.21], ["O", 0.01, -1.91, -3.23]], "+1": [["O", -1.91, 0.0, 1.53], ["O", -0.01, 1.91, 1.53], ["O", -0.01, -1.9, 1.54], ["O", 1.9, 0.0, 1.55], ["O", -1.72, -1.72, -0.8], ["O", 1.73, -1.73, -0.78], ["O", 1.74, 1.75, -0.77], ["O", -1.73, 1.75, -0.79], ["Ti", 1.9, 1.92, 2.02], ["Ti", 1.91, -1.92, 2.03], ["Ti", -1.93, -1.92, 2.02], ["Ti", -1.93, 1.94, 2.01], ["O", 1.88, 0.01, -3.04], ["O", -1.91, 0.01, -3.06], ["O", 0.0, 1.92, -3.06], ["O", 0.0, -1.91, -3.07]]}}}, "notes": {"on all the methods": ["Charges from +2 to 0 were calculated, in a supercell of 60 atoms whose images lie 9.7 Å apart. There, at one mean-value k-point, away from Γ, VASP relaxed 23 defect structures with PBEsol, and then, with r²SCAN, the best at each charge that the defect held. A relaxation stops, often at its first step in the second functional, once it is predicted to gain under 4 meV more in the first or 8 meV in the second (16 after its first step), and that gain is counted. One that runs out of steps may have up to 50 meV left. The size correction (after Kumagai and Oba) uses a static permittivity of 17 to 52 by axis. Of the structures in PBEsol, 12 began from random distortions, at charges of +2, +1 and 0. Where PBEsol left other forms near the best there, the lowest few were relaxed in r²SCAN too. That stage found no clearly lower state that is counted.", "Only the nearest neighbours are listed, so longer bonds may be left out.", "Every value leaves out spin–orbit coupling, which in r²SCAN narrows the host's gap by 0.02 eV (1%).", "The host was relaxed with its symmetry kept. On a coarser k-mesh that both codes took, VASP's gap with the supercell's PAW files differs from our DFT code's in HSE06 by −0.065 eV (−2.1%), and in DD-RSH-CAM by −0.062 eV (−1.7%). The conduction-band bottom is set by our DFT code's gap, so depths below it from VASP's cells would change by as much against VASP's own.", "DD-RSH-CAM's share of exact exchange comes from the electronic permittivity in r²SCAN, and wasn't made self-consistent. Fitted to the screening in the random-phase approximation on r²SCAN's bands, its inverse range is 1.40 Å⁻¹.", "The search can still miss a lower structure. In 91 settled defects of a random sample, twelve further random starting structures at each charge that they held lowered the least energy at some Fermi level by over 0.1 eV in 11, in r²SCAN's first supercell. The median of those falls was 0.4 eV (17% of the gap), and the largest 1.9 eV. Counting unstable charges too, 27 of 424 states fell by over 0.1 eV. This record's values include no such further random structures.", "To scale any error here, 0.1 eV is 3.3% of this crystal's gap in HSE06. The tests and other runs of ours that the methods' notes cite mostly used earlier builds of the programs."], "on r²SCAN": ["Aligned by the mean electrostatic potential, HSE06's valence-band top lies 0.37 eV below r²SCAN's, and its conduction-band bottom 0.55 eV above r²SCAN's, whose gap is 2.14 eV with the supercell's settings. Unless it is said below, a deep level stays put while those edges move, so its depth changes by that edge's shift.", "With r²SCAN, VASP also relaxed the states that are stable or nearly so in a larger supercell, of 115 atoms whose images lie 12.2 Å apart, and corrected them likewise. That changed their energies by −0.15 eV at +2, −0.13 eV at +1 and +0.09 eV at 0. The results include those changes, while the structures and the relaxation that follows a capture are the first cell's. Any other charge takes the change of the nearest one that was repeated. Counting from the valence-band top, the first cell alone gave (+2/+1) at 1.24 eV; (+1/0) at 2.93 eV. A still larger cell might move the formation energy by up to as much again, either way.", "The level (+1/0) isn't given: a further electron may well be held like the one before it, but this method can't show how deeply. It isn't known whether the defect can turn negative.", "At a charge of +2, it has 8 O at 2.30 to 2.53 Å, where Pb had 8 O at 2.48 to 2.81 Å. At a charge of +1, with one unpaired electron and 90% of the atoms' spin on one Ce, it has 8 O at 2.45 to 2.59 Å, where Pb had 8 O at 2.48 to 2.81 Å.", "At a charge of +2 the defect can capture an electron from the conduction-band bottom, which frees 1.79 eV. The atoms then move, by 2.3 amu^½ Å in mass-weighted distance, and give 0.60 eV to phonons, so the emission peaks at 1.18 eV. Of that relaxation, 0.24 eV is the correction for the cell's size, mostly for the ions' polarisation beyond it. The motion and its forces are only those within the cell. The two states' parabolas cross 0.58 eV up, which is the classical barrier to capture without light. Any error in HSE06's gap passes into these energies. With the atoms held, the captured electron's level lies near its band as the supercell's own run has that, which needn't be at the edge from which these energies count. So it may be mixed with that band's states, which would weaken the forces, and the phonons' energy, the Huang–Rhys factor and any emission's width aren't settled. This isn't the light of a transition within Ce's own d or f shells, which wasn't calculated. In our tests of an earlier version of this method in GaN, emission peaks were 0.15 to 0.9 eV too low, or 4 to 26% of its gap.", "Where Ce has a partly filled d or f shell, its levels are less sure, since r²SCAN misplaces such a shell. At a charge of 0 a state with two unpaired electrons lay lowest in PBEsol, but had some of its charge in a band. So the one that was kept, with no unpaired electrons, may be an excited state, and that charge more stable than it seems. Spin–orbit coupling is left out, though it is strong in the f shell of Ce.", "These further numbers aren't settled. By r²SCAN's own states, at +2, +1 and 0, (+1/0) lies 0.09 eV inside the conduction band.", "These numbers aren't settled, and are only for information. With the Fermi level at the valence-band top, the formation energy came out at 1.31 eV or less at a charge of 0. A bound isn't a run's energy, but that of the next charge with a weakly bound carrier added.", "O₂ is taken as no richer than at 1000 K and 1 bar, and all else is at 0 K. With the Fermi level less than 1.73 eV above the valence-band top its energy is below zero, so it would form until it had pushed the Fermi level back.", "In such a compound of Pb and Ti, HSE06's gap may be too wide as well as too narrow, and the levels' depths err with it. The edges' error also passes into the formation energies of charged states, and of those with a shallow or localised carrier.", "The chemical potentials rest on energies at 0 K in r²SCAN, by our DFT code, of the elements, the host and any competing phases, each relaxed within its symmetry and searched for lower magnetic states in small cells. Those phases were picked from lists of known and predicted crystals by earlier calculations and learned potentials' estimates, so one may have been missed. Unmeasured cells that seem to be only the host with a little of the guest weren't counted.", "The potentials depend on a compound of which our lists have no measured structure. If it isn't really so stable, the defect would usually cost less."], "on HSE06": ["Our DFT code then relaxed the perfect cell and four of the defect's structures in HSE06, on the same lattice. The perfect cell's atoms moved by up to 0.04 Å, which gained 0.22 eV, and the defect's structures were given the same moves beforehand. The valence-band top and the gap of 3.12 eV are HSE06's by our DFT code for the crystal's own cell, whose atoms were relaxed likewise, but on a k-mesh and with its symmetry kept. That widened the gap by 0.06 eV.", "At each structure's end our DFT code searched for a lower electronic state, with the net spin free. The atoms were held in that search, so it can miss a state that is lower only once they have moved. At a charge of 0 it found a state 1.32 eV lower, with a net moment of 2.0 μB, which isn't counted, since a carrier is in a band or a wide orbital there, which gains too much by exchange with itself in so small a cell.", "With r²SCAN, VASP also relaxed the states that are stable or nearly so in a larger supercell, of 115 atoms whose images lie 12.2 Å apart, and corrected them likewise. That changed their energies by −0.15 eV at +2, −0.13 eV at +1 and +0.09 eV at 0. HSE06 wasn't run in that cell, and its energies at those charges are given the same changes. Any other charge takes the change of the nearest one that was repeated.", "As the Fermi level rises through the gap, the defect's charge goes from +2 to +1, then 0. (+2/+1) lies 0.86 eV above the valence-band top and 2.26 eV below the conduction-band bottom. (+1/0) isn't settled: at a charge of 0, a further electron may well be held like the one before it, but this method can't show by how much. It isn't known whether the defect can turn negative.", "Counting from the valence-band top, the study from r²SCAN's energies, in HSE06's gap of 3.06 eV on r²SCAN's structure, has (+2/+1) at 1.27 eV; (+1/0) not settled.", "At a charge of +2, it has 8 O at 2.25 to 2.54 Å, where Pb had 8 O at 2.45 to 2.83 Å. At a charge of +1, with one unpaired electron and 99% of the atoms' spin on one Ce, it has 8 O at 2.44 to 2.59 Å, where Pb had 8 O at 2.45 to 2.83 Å.", "The defect's own relaxation in HSE06 gained 0.04 eV at +2, 0.03 eV at +1 and 0.02 eV at 0.", "At a charge of +2 the defect can capture an electron from the conduction-band bottom, which frees 2.26 eV. The atoms then move, by 3.2 amu^½ Å in mass-weighted distance, and give 1.14 eV to phonons, so the emission peaks at 1.12 eV. Of that relaxation, 0.32 eV is the correction for the cell's size, mostly for the ions' polarisation beyond it. The motion and its forces are only those within the cell. By the forces that set off that motion, the phonons' mean energy is 65 meV, and so the Huang–Rhys factor is 18. That makes the band 0.64 eV wide at half its height in the cold, and 0.69 eV at 300 K. The two states' parabolas cross 0.27 eV up, which is the classical barrier to capture without light. Any error in HSE06's gap passes into these energies. Stiff modes rule the phonons' mean energy, so the Huang–Rhys factor is a lower bound. This isn't the light of a transition within Ce's own d or f shells, which wasn't calculated. This hybrid's light, as it's calculated here, wasn't checked against measurement.", "Where Ce has a partly filled d or f shell, its levels are less sure, since its starting structures and spins come from semilocal functionals, and a hybrid too can misplace such a shell. Spin–orbit coupling is left out, though it is strong in the f shell of Ce.", "These further numbers aren't settled. Another state at a charge of 0 isn't counted, since some of the charge is in a band. If it is counted, then by HSE06's own states, at +2, +1 and 0, (+1/0) lies 0.02 eV below the conduction-band bottom. The energy of so spread an electron depends on the cell. At its one k-point, the perfect crystal's lowest empty level lies 0.01 eV above the conduction-band bottom, and the electron gains up to 0.16 eV by exchange with itself.", "In such a compound of Pb and Ti, HSE06's gap may be too wide as well as too narrow, and the levels' depths err with it."], "on DD-RSH-CAM": ["Our DFT code then relaxed the perfect cell and four of the defect's structures in DD-RSH-CAM, on the same lattice. The perfect cell's atoms moved by up to 0.05 Å, which gained 0.43 eV, and the defect's structures were given the same moves beforehand. The valence-band top and the gap of 3.86 eV are DD-RSH-CAM's by our DFT code for the crystal's own cell, whose atoms were relaxed likewise, but on a k-mesh and with its symmetry kept. That widened the gap by 0.10 eV. DD-RSH-CAM's share of exact exchange falls from 100% at short range to 17% at long range, which is the inverse of the crystal's electronic permittivity, and is half way between at 0.3 Å. Where a band edge is made of d levels whose shell isn't full, DD-RSH-CAM's gap can be far too wide: by 1 to 3 eV in the monoxides from MnO to NiO (Liu et al., 2020, J. Phys.: Condens. Matter 32, 015502). In our tests it is 0.7 eV too wide in TiO₂, whose shell is empty, and in LiCoO₂, whose cobalt has no moment, it is 6.5 eV where HSE06 gives 4.2.", "At each structure's end our DFT code searched for a lower electronic state, with the net spin free. The atoms were held in that search, so it can miss a state that is lower only once they have moved. At a charge of 0 it found a state 1.94 eV lower, with a net moment of 2.0 μB, which isn't counted, since a carrier is in a band or a wide orbital there, which gains too much by exchange with itself in so small a cell.", "With r²SCAN, VASP also relaxed the states that are stable or nearly so in a larger supercell, of 115 atoms whose images lie 12.2 Å apart, and corrected them likewise. That changed their energies by −0.15 eV at +2, −0.13 eV at +1 and +0.09 eV at 0. DD-RSH-CAM wasn't run in that cell, and its energies at those charges are given the same changes. Any other charge takes the change of the nearest one that was repeated.", "It isn't known whether the defect can turn negative.", "Counting from the valence-band top, the study from r²SCAN's energies, in HSE06's gap of 3.1 eV, has (+2/+1) at 1.27 eV; (+1/0) not settled. That puts (+2/+1) 1.79 eV below HSE06's conduction-band bottom.", "At a charge of +2, it has 8 O at 2.26 to 2.52 Å, where Pb had 8 O at 2.44 to 2.84 Å. At a charge of +1, with one unpaired electron and 99% of the atoms' spin on one Ce, it has 8 O at 2.43 to 2.59 Å, where Pb had 8 O at 2.44 to 2.84 Å.", "The defect's own relaxation in DD-RSH-CAM gained 0.07 eV at +2, 0.04 eV at +1 and 0.05 eV at 0.", "Of that relaxation, 0.35 eV is the correction for the cell's size, mostly for the ions' polarisation beyond it. The motion and its forces are only those within the cell. By the forces that set off that motion, the phonons' mean energy is 66 meV, and so the Huang–Rhys factor is 18. That makes the band 0.66 eV wide at half its height in the cold, and 0.71 eV at 300 K. The two states' parabolas cross 0.48 eV up, which is the classical barrier to capture without light. Any error in DD-RSH-CAM's gap passes into these energies. Stiff modes rule the phonons' mean energy, so the Huang–Rhys factor is a lower bound. This isn't the light of a transition within Ce's own d or f shells, which wasn't calculated. This hybrid's light, as it's calculated here, wasn't checked against measurement.", "Where Ce has a partly filled d or f shell, its levels are less sure, since its starting structures and spins come from semilocal functionals, and a hybrid too can misplace such a shell. Spin–orbit coupling is left out, though it is strong in the f shell of Ce.", "These further numbers aren't settled. Another state at a charge of 0 isn't counted, since some of the charge is in a band. If it is counted, then by DD-RSH-CAM's own states, at +2, +1 and 0, (+1/0) lies 0.27 eV below the conduction-band bottom. The energy of so spread an electron depends on the cell. At its one k-point, the perfect crystal's lowest empty level lies 0.00 eV above the conduction-band bottom, and the electron gains up to 0.33 eV by exchange with itself."]}, "run_times": ["HSE06 single point, with a search for lower states, in our DFT code, 2 runs (60 atoms): 396 to 765 s each on 8 vCPUs (AMD EPYC).", "HSE06 relaxation, with a search for lower states, in our DFT code, 5 runs (60 atoms): 192 to 3,343 s each on 8 vCPUs (AMD EPYC, Intel Xeon).", "HSE06 band edges of the host in our DFT code (5 atoms): 8 s on 16 vCPUs (AMD EPYC).", "HSE06 relaxation of the host's own cell in our DFT code (5 atoms): 46 s on 8 vCPUs (Intel Xeon).", "HSE06 band edges of the host in our DFT code (5 atoms): 23 s on 8 vCPUs (Intel Xeon).", "DD-RSH-CAM single point, with a search for lower states, in our DFT code, 2 runs (60 atoms): 433 to 2,196 s each on 8 vCPUs (AMD EPYC).", "DD-RSH-CAM relaxation, with a search for lower states, in our DFT code, 5 runs (60 atoms): 430 to 4,624 s each on 8 vCPUs (AMD EPYC).", "DD-RSH-CAM band edges of the host in our DFT code (5 atoms): 13 s on 16 vCPUs (AMD EPYC).", "DD-RSH-CAM relaxation of the host's own cell in our DFT code (5 atoms): 74 s on 8 vCPUs (Intel Xeon).", "DD-RSH-CAM band edges of the host in our DFT code (5 atoms): 29 s on 8 vCPUs (AMD EPYC).", "HSE06 single point of a reference in our DFT code, 2 runs (1 atoms): 18 to 25 s each on 8 vCPUs (AMD EPYC).", "r²SCAN single point, with a search for lower states, in our DFT code, 3 runs (60 atoms): 57 to 341 s each on 8 vCPUs (Intel Xeon).", "r²SCAN single point of a reference in our DFT code, 2 runs (1 atoms): 3 to 4 s each on 8 vCPUs (AMD EPYC).", "G₀W₀ of the host in our DFT code (5 atoms): 7 s on 16 vCPUs (AMD EPYC).", "G₀W₀ of a doped supercell in our DFT code (60 atoms): 74 s on 16 vCPUs (Intel Xeon)."]}